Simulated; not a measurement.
{"formula": "Lu3CdN", "space_group": "Pm-3m", "property": "electric field gradients and quadrupole couplings", "method": {"name": "r²SCAN", "program": "dft", "known_error": "In our tests on 74 crystals, 83 quadrupole couplings of various elements lay typically 10% from the measured ones, and within 25% four times in five, though small ones can be far off."}, "notes": ["The gradients are for atoms at rest. Vzz is the tensor's principal value of largest size. A coupling is the size of eQVzz/h, for the isotope's tabulated quadrupole moment Q (Stone, IAEA, INDC(NDS)-0833, 2021).", "Spin–orbit coupling is left out, which can move the gradients at and beside Lu. In our tests it moved some heavy elements' by next to nothing, and Bi's in Bi₂Se₃ by over half."], "caution": "The crystal's structure or ground state is in some doubt; see the notes after the results.", "structure": {"cell": {"a": 4.67}, "sites": [["Lu", "3c", 0, 0.5, 0.5], ["Cd", "1a", 0, 0, 0], ["N", "1b", 0.5, 0.5, 0.5]], "relaxed_in": "r²SCAN", "starting_structure": "a calculated one, made by putting other elements into a structure from the Materials Project or the Crystallography Open Database and relaxing it with the learned potential PET-OMat"}, "values": {"sites": {"Lu": {"Vzz_1e21_V_per_m2": -29.2, "asymmetry": 0.0, "Vzz_axis": "along ⟨100⟩ (towards a neighbouring N)", "isotope": "175Lu", "quadrupole_coupling_size_MHz": 2460, "highest_NQR_line_MHz": 527}, "Cd": {"Vzz_1e21_V_per_m2": 0.0}, "N": {"Vzz_1e21_V_per_m2": 0.0}}}, "ground_state": {"method": "r²SCAN", "program": "dft", "energy_above_hull_meV_per_atom": 0, "magnetic_order": "none"}, "notes_on_the_results": {"notes": ["Among the atoms of Lu, Vzz lies along 3 different directions.", "The remaining notes are on the crystal's structure and ground state.", "The ground state's bands, in r²SCAN, touch or overlap only slightly, and that functional can close a real gap."]}, "run_times": {"this_property": ["r²SCAN single point with electric field gradients, 2 runs (5 atoms): 18 s (2,048 k-points) and 36 s (4,000 k-points) on 4 vCPUs (Intel Xeon)."]}}